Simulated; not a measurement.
{"material": "amorphous Hf₃₆Al₃₃Si₃₁ oxide", "nominal_atomic_percent": {"Al": 11.64, "Hf": 12.7, "O": 64.73, "Si": 10.93}, "how_its_cells_were_made": "The learned potential PET-MAD-S 1.6 cooled 6 melts of about 102 atoms (starting temperature 4200 to 4500 K) at 92 to 98 K/ps, with its pressure corrected to DFT's, to 45% of their starting temperature, and then to 300 K in a few ps. VASP, in r²SCAN+rVV10 without spin, then relaxed each glass's atoms and volume at 0 K. Springs kept the hot anions from pairing. So fast a quench leaves more disorder than a real glass has, and the composition may really crystallise or unmix.", "cell": "Number 6 of 6. One cell's values scatter about the glass's.", "atoms_in_the_cell": {"Al": 12, "Hf": 13, "O": 66, "Si": 11}, "structure": {"method": "A learned potential's quench, last relaxed in r²SCAN+rVV10 by our DFT code.", "cubic_cell_side_angstrom": 10.8, "positions_angstrom": {"Al": [[0.08, 2.3, 0.91], [10.65, 3.74, 3.46], [2.27, 6.01, 8.15], [6.67, 2.38, 7.13], [7.28, 3.39, 3.84], [9.45, 9.13, 6.8], [8.46, 1.95, 9.74], [10.05, 8.13, 1.07], [1.55, 8.27, 6.6], [2.24, 7.82, 2.58], [6.92, 9.16, 4.66], [10.1, 6.82, 8.81]], "Hf": [[4.4, 5.82, 0.3], [7.87, 0.37, 1.94], [3.87, 0.16, 6.09], [4.98, 8.7, 1.58], [1.93, 8.2, 10.31], [2.75, 0.37, 10.16], [9.36, 2.82, 6.05], [8.42, 6.38, 6.36], [4.91, 1.22, 2.57], [2.7, 3.28, 1.38], [0.62, 3.48, 9.05], [1.82, 2.85, 6.18], [3.89, 3.2, 8.61]], "O": [[2.93, 9.07, 5.69], [9.64, 9.81, 1.5], [5.73, 4.29, 4.0], [3.43, 7.28, 1.37], [7.84, 4.68, 2.39], [10.14, 2.22, 10.06], [1.73, 6.73, 3.8], [7.28, 2.75, 5.57], [3.54, 1.48, 1.06], [2.22, 2.08, 9.21], [3.47, 8.96, 3.2], [6.48, 6.05, 6.63], [0.44, 5.49, 8.78], [5.94, 7.29, 0.51], [1.83, 0.83, 5.55], [5.91, 10.52, 1.53], [8.93, 7.27, 2.05], [1.38, 9.96, 9.64], [8.01, 5.65, 0.04], [5.92, 6.15, 9.28], [7.9, 8.44, 10.39], [4.52, 0.48, 4.27], [3.61, 9.49, 0.18], [5.82, 0.81, 7.1], [9.18, 4.65, 6.82], [3.62, 4.94, 2.23], [5.88, 3.75, 7.97], [9.92, 0.87, 5.45], [1.06, 3.65, 0.23], [0.56, 10.5, 3.5], [1.89, 6.47, 6.33], [10.38, 5.2, 2.62], [10.15, 7.51, 7.14], [6.27, 9.89, 9.06], [5.78, 4.44, 0.84], [3.62, 4.0, 10.43], [5.77, 8.33, 3.51], [3.72, 2.75, 3.23], [8.31, 6.74, 8.65], [2.88, 6.39, 9.86], [4.05, 5.39, 7.76], [1.04, 0.69, 0.94], [9.72, 1.37, 1.99], [9.06, 3.19, 4.02], [3.69, 2.18, 6.73], [4.12, 6.9, 4.87], [3.1, 4.58, 4.85], [0.29, 9.49, 6.02], [6.78, 2.0, 2.71], [8.16, 2.15, 8.02], [8.06, 0.33, 10.45], [10.61, 7.66, 10.26], [7.85, 2.99, 0.22], [2.16, 4.11, 7.76], [4.9, 1.5, 9.47], [3.79, 10.44, 8.19], [0.97, 2.83, 2.48], [5.35, 9.34, 5.64], [1.85, 7.85, 8.26], [0.22, 2.45, 7.34], [8.13, 8.56, 5.8], [7.73, 10.28, 3.61], [8.54, 6.1, 4.41], [1.01, 8.37, 1.5], [0.45, 3.67, 5.08], [8.87, 9.85, 8.26]], "Si": [[7.35, 4.39, 0.82], [0.43, 0.07, 5.09], [4.21, 4.25, 3.63], [2.67, 6.16, 4.95], [4.33, 8.5, 4.6], [5.27, 0.22, 8.53], [7.85, 9.8, 9.49], [7.29, 6.88, 10.03], [10.79, 0.05, 2.01], [8.95, 5.9, 2.87], [5.65, 5.42, 7.81]]}}, "density": {"method": "The volume that VASP's r²SCAN+rVV10 gave after the learned potential's quench.", "known_error": "It was 4% from the measured density (root mean square) in 45 oxide glasses and dense films.", "g_per_cm3": 5.29}, "thermal_conductivity": {"method": "Calculated by the harmonic theory of Allen and Feldman, in r²SCAN+rVV10 without spin, by our plane-wave PAW DFT code. That relaxed the cell's atoms again at its volume, to 0.003 eV/Å, and found its force constants by perturbation theory, at 500 eV and Γ. They were interpolated to 4×4×4 wavevectors, with the long-ranged forces of the Born charges. A mode's diffusivity sums its couplings to the others by the heat flux, and we gave that sum's delta function a Gaussian's standard deviation of 1.4 meV, which is four spacings of the lower half of the modes. The modes have Bose–Einstein statistics, and the structure is frozen at every temperature. Anharmonicity, the long free paths of sound waves, any electrons' heat and a film's interfaces are left out.", "known_error": "It usually reads low, and it failed its check on films. For about 55 bulk oxide glasses at room temperature, it gave a median 0.8 of the measured value, and 0.65 to 1.1 for eight in ten. About a quarter of those were measured as diffusivities, which we multiplied by our own heat capacities. For 19 oxide and nitride films the median was 0.8 too, but that range was 0.5 to 1.6, and it predicted the changes between one laboratory's films no better than assuming none. In–Zn and In–Ga–Zn oxides read 0.45 to 0.75, and no oxide of Hf or Zr could be checked. Other temperatures are nearly unchecked, and the cold values can be much lower still, as Si₃N₄'s was at 100 K.", "at_300_k_w_per_m_k": 0.789, "along_x_y_and_z_at_300_k_w_per_m_k": [0.79, 0.79, 0.786], "by_temperature_w_per_m_k": {"100 K": 0.338, "150 K": 0.498, "200 K": 0.623, "250 K": 0.718, "300 K": 0.789, "400 K": 0.883, "500 K": 0.938, "600 K": 0.973}}, "dielectric_response": {"method": "Perturbation theory in r²SCAN+rVV10 by our DFT code, on a shifted 2×2×2 mesh, with the ions' part from the harmonic modes at Γ. One soft mode can dominate that part in a cell.", "known_error": "These weren't themselves checked against measurements. In 356 oxide cells both constants were a median 2% above those of a method in VASP, whose static constant erred by about 25% against measured oxides. That one was 1.6 to 1.8 times too high for five of nine films with much La or Zr, and only 0.4 to 0.6 of the four highest measured constants, those of Nb₂O₅, SrTa₂O₆, LaLuO₃ and a bismuth borate.", "electronic_dielectric_constant": 3.15, "static_dielectric_constant": 9.86, "mean_born_charges_e": {"Al": 2.89, "Hf": 4.62, "O": -1.99, "Si": 3.35}}, "run_times": ["r²SCAN+rVV10 relaxation, perturbation theory with a field and Allen–Feldman sums in our DFT code (102 atoms): 567 s on 16 vCPUs (AMD EPYC)."]}